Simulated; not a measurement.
{"formula": "FeHf5Te3", "space_group": "Pnma", "property": "band gap", "method": {"name": "HSE06, without phonons or spin–orbit coupling", "program": "dft", "known_error": "In our tests HSE06 left no gap in two magnets that are measured to have one of about 1 eV or more."}, "notes": ["The calculation keeps the crystal's symmetry, so it could miss a gap that needs orbitals or charges to order, or atoms to pair.", "The remaining notes are on the crystal's structure and ground state.", "r²SCAN can give a metal moments that are too large, or that the real one lacks, and can choose the wrong order."], "caution": "The crystal's structure or ground state is in some doubt; see the notes after the results.", "structure": {"cell": {"a": 18.055, "b": 3.688, "c": 13.326}, "sites": [["Fe", "4c", 0.1303, 0.25, 0.0244], ["Hf", "4c", 0.1226, 0.25, 0.7767], ["Hf", "4c", 0.2435, 0.25, 0.1425], ["Hf", "4c", 0.2884, 0.25, 0.4397], ["Hf", "4c", 0.4127, 0.25, 0.6542], ["Hf", "4c", 0.4573, 0.25, 0.4312], ["Te", "4c", -0.0003, 0.25, 0.2857], ["Te", "4c", 0.1498, 0.25, 0.5594], ["Te", "4c", 0.2936, 0.25, 0.8067]], "relaxed_in": "r²SCAN", "starting_structure": "a calculated one from the Materials Project"}, "values": {"band_gap_eV": 0.0}, "ground_state": {"method": "r²SCAN", "program": "dft", "energy_above_hull_meV_per_atom": 32, "band_gap_eV": 0.0, "band_gap_with_spin_orbit_eV": 0.0, "magnetic_order": "ferromagnetic", "kind_of_order_is_decided_in_this_method": false}, "notes_on_the_results": {"notes": ["Neither spin has a gap at the Fermi level in HSE06.", "The remaining notes are on the crystal's structure and ground state.", "The magnetic order is undecided, since the lowest states are too close to rank with confidence."]}, "run_times": {"this_property": ["HSE06 single point with band energies, 2 runs (36 atoms, 6 k-points, bands at 3 k-points, spin-polarised): 2.4 to 2.7 min each on 32 vCPUs (AMD EPYC).", "PBEsol+U single point, 6 runs (36 atoms, 4 k-points, spin-polarised): 31 to 71 s each on 4 vCPUs (AMD EPYC), summing to 4.6 min.", "PBEsol+U search for the lowest filling of the orbitals (36 atoms, 4 k-points, spin-polarised, light settings): 5.5 min on 4 vCPUs (AMD EPYC).", "Together these used 3.4 vCPU-hours."]}}